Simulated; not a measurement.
{"series": "the reactions of one O vacancy (at O159, a vacancy of O) in a stack of amorphous HfO₂ on monolayer WS₂, by the reagent", "what_changes": "the reagent", "about": "These values are gathered from the members' own records, and the series may have further members that aren't given here. A pair of members is compared in the methods that have both. The methods disagree on it if two put it in opposite orders, each by more than any stated margin, and it's otherwise too close to tell if one is within that margin. Signs are counted likewise. A percentage is null where the mean size is within the margin. Agreement between methods doesn't show that they're right.", "quantities": [{"quantity": "the barrier from the start, in eV", "methods_and_checks": [{"for": ["H that leaves"], "about": "Plane-wave PAW DFT, with waves that fade out about a cutoff of 510 eV and end at 561, the one k-point (¼, ¼, ¼) and 0.01 eV of Gaussian smearing. A learned potential proposed each route, and r²SCAN and HSE06 each relaxed its ends and its elastic band, unless a member's note says otherwise. The other hybrids are single points on HSE06's path, and the other functionals on r²SCAN's. Each member has its own lowest route, so the partner atoms can differ, as well as what the series changes. A route has a start and an end. Each is this route's own local minimum, with the reactants or the products side by side, and their lowest form can lie well under it. In this stack r²SCAN has rVV10 and HSE06 has D3(BJ), and the others have no dispersion. Against 10 measured activation energies of H₂'s reaction with dangling bonds and of the H's loss, with zero-point terms, HSE06 was 0.35 eV off on average (16% of their size). That missed our marks, but beat predicting no change between like cases. The others' mean misses were: HISS 0.36 eV (17%), r²SCAN 0.39 eV (18%). At the Si and Ge of a channel, its barriers counted from H₂ in the gas were on average 0.33 eV too low (21%), and its energies to free an H atom 0.48 eV too high (18%). Some of the measured barriers count from H₂ dissolved in the oxide, which could move that first error by 0.1 eV (6%) either way. Those are all in Si, SiGe, SiC or SiO₂, and no other material's, passivant's or step's energy was checked."}, {"for": ["H₂"], "about": "Plane-wave PAW DFT, with waves that fade out about a cutoff of 510 eV and end at 561, the one k-point (¼, ¼, ¼) and 0.01 eV of Gaussian smearing. A learned potential proposed each route, and r²SCAN and HSE06 each relaxed its ends and its elastic band, unless a member's note says otherwise. The other hybrids are single points on HSE06's path, and the other functionals on r²SCAN's. Each member has its own lowest route, so the partner atoms can differ, as well as what the series changes. A route has a start and an end. Each is this route's own local minimum, with the reactants or the products side by side, and their lowest form can lie well under it. A site alone was relaxed once from the clean stack's structure, with no search for lower forms. In this stack r²SCAN has rVV10 and HSE06 has D3(BJ), and the others have no dispersion. Against 10 measured activation energies of H₂'s reaction with dangling bonds and of the H's loss, with zero-point terms, HSE06 was 0.35 eV off on average (16% of their size). That missed our marks, but beat predicting no change between like cases. The others' mean misses were: HISS 0.36 eV (17%), r²SCAN 0.39 eV (18%). At the Si and Ge of a channel, its barriers counted from H₂ in the gas were on average 0.33 eV too low (21%), and its energies to free an H atom 0.48 eV too high (18%). Some of the measured barriers count from H₂ dissolved in the oxide, which could move that first error by 0.1 eV (6%) either way. Those are all in Si, SiGe, SiC or SiO₂, and no other material's, passivant's or step's energy was checked."}], "members": [{"member": "H that leaves", "note": "The step is H in the O vacancy → the vacancy + H on a nearby anion, in a cell of charge +1.", "HSE06": 2.8, "HISS": 3.03, "r²SCAN": 2.75}, {"member": "H₂", "note": "The step is the O vacancy + H₂ → 2 H on its cations. In HSE06 and r²SCAN the start's H₂ is stretched, so it is bound to the site and not free. The two paths differ in whether Hf53–O155 changes, so some of the functionals' spread may come from that.", "HSE06": 0.12, "HISS": 0.16, "r²SCAN": 0.07, "RPBE": 0.09}], "agreement": {"margin": 0.05, "all methods": {"on_each_member's_sign": {"agree": 2, "disagree": 0}, "on_each_pair's_order": {"agree": 1, "disagree": 0}}, "HISS against HSE06": {"on_each_member's_sign": {"agree": 2, "disagree": 0}, "on_each_pair's_order": {"agree": 1, "disagree": 0}, "mean_difference": 0.135, "mean_absolute_difference_as_percent_of_the_mean_size": 9.2, "mean_absolute_difference_in_changes_between_members_as_percent_of_their_mean_size": 7.1}, "r²SCAN against HSE06": {"on_each_member's_sign": {"agree": 2, "disagree": 0}, "on_each_pair's_order": {"agree": 1, "disagree": 0}, "mean_difference": -0.05, "mean_absolute_difference_as_percent_of_the_mean_size": 3.4, "mean_absolute_difference_in_changes_between_members_as_percent_of_their_mean_size": 0.0}}}, {"quantity": "the reverse barrier, in eV", "methods_and_checks": [{"for": ["H that leaves"], "about": "Plane-wave PAW DFT, with waves that fade out about a cutoff of 510 eV and end at 561, the one k-point (¼, ¼, ¼) and 0.01 eV of Gaussian smearing. A learned potential proposed each route, and r²SCAN and HSE06 each relaxed its ends and its elastic band, unless a member's note says otherwise. The other hybrids are single points on HSE06's path, and the other functionals on r²SCAN's. Each member has its own lowest route, so the partner atoms can differ, as well as what the series changes. A route has a start and an end. Each is this route's own local minimum, with the reactants or the products side by side, and their lowest form can lie well under it. In this stack r²SCAN has rVV10 and HSE06 has D3(BJ), and the others have no dispersion. Against 10 measured activation energies of H₂'s reaction with dangling bonds and of the H's loss, with zero-point terms, HSE06 was 0.35 eV off on average (16% of their size). That missed our marks, but beat predicting no change between like cases. The others' mean misses were: HISS 0.36 eV (17%), r²SCAN 0.39 eV (18%). At the Si and Ge of a channel, its barriers counted from H₂ in the gas were on average 0.33 eV too low (21%), and its energies to free an H atom 0.48 eV too high (18%). Some of the measured barriers count from H₂ dissolved in the oxide, which could move that first error by 0.1 eV (6%) either way. Those are all in Si, SiGe, SiC or SiO₂, and no other material's, passivant's or step's energy was checked."}, {"for": ["H₂"], "about": "Plane-wave PAW DFT, with waves that fade out about a cutoff of 510 eV and end at 561, the one k-point (¼, ¼, ¼) and 0.01 eV of Gaussian smearing. A learned potential proposed each route, and r²SCAN and HSE06 each relaxed its ends and its elastic band, unless a member's note says otherwise. The other hybrids are single points on HSE06's path, and the other functionals on r²SCAN's. Each member has its own lowest route, so the partner atoms can differ, as well as what the series changes. A route has a start and an end. Each is this route's own local minimum, with the reactants or the products side by side, and their lowest form can lie well under it. A site alone was relaxed once from the clean stack's structure, with no search for lower forms. In this stack r²SCAN has rVV10 and HSE06 has D3(BJ), and the others have no dispersion. Against 10 measured activation energies of H₂'s reaction with dangling bonds and of the H's loss, with zero-point terms, HSE06 was 0.35 eV off on average (16% of their size). That missed our marks, but beat predicting no change between like cases. The others' mean misses were: HISS 0.36 eV (17%), r²SCAN 0.39 eV (18%). At the Si and Ge of a channel, its barriers counted from H₂ in the gas were on average 0.33 eV too low (21%), and its energies to free an H atom 0.48 eV too high (18%). Some of the measured barriers count from H₂ dissolved in the oxide, which could move that first error by 0.1 eV (6%) either way. Those are all in Si, SiGe, SiC or SiO₂, and no other material's, passivant's or step's energy was checked."}], "members": [{"member": "H that leaves", "note": "The step is H in the O vacancy → the vacancy + H on a nearby anion, in a cell of charge +1.", "HSE06": 0.29, "HISS": 0.36, "r²SCAN": 0.23}, {"member": "H₂", "note": "The step is the O vacancy + H₂ → 2 H on its cations. In HSE06 and r²SCAN the start's H₂ is stretched, so it is bound to the site and not free. The two paths differ in whether Hf53–O155 changes, so some of the functionals' spread may come from that.", "HSE06": 1.67, "HISS": 1.9, "r²SCAN": 1.57, "RPBE": 1.47}], "agreement": {"margin": 0.05, "all methods": {"on_each_member's_sign": {"agree": 2, "disagree": 0}, "on_each_pair's_order": {"agree": 1, "disagree": 0}}, "HISS against HSE06": {"on_each_member's_sign": {"agree": 2, "disagree": 0}, "on_each_pair's_order": {"agree": 1, "disagree": 0}, "mean_difference": 0.15, "mean_absolute_difference_as_percent_of_the_mean_size": 15.3, "mean_absolute_difference_in_changes_between_members_as_percent_of_their_mean_size": 11.6}, "r²SCAN against HSE06": {"on_each_member's_sign": {"agree": 2, "disagree": 0}, "on_each_pair's_order": {"agree": 1, "disagree": 0}, "mean_difference": -0.08, "mean_absolute_difference_as_percent_of_the_mean_size": 8.2, "mean_absolute_difference_in_changes_between_members_as_percent_of_their_mean_size": 2.9}}}, {"quantity": "the reaction energy, in eV", "methods_and_checks": [{"for": ["H that leaves"], "about": "Plane-wave PAW DFT, with waves that fade out about a cutoff of 510 eV and end at 561, the one k-point (¼, ¼, ¼) and 0.01 eV of Gaussian smearing. A learned potential proposed each route, and r²SCAN and HSE06 each relaxed its ends and its elastic band, unless a member's note says otherwise. The other hybrids are single points on HSE06's path, and the other functionals on r²SCAN's. Each member has its own lowest route, so the partner atoms can differ, as well as what the series changes. A route has a start and an end. Each is this route's own local minimum, with the reactants or the products side by side, and their lowest form can lie well under it. In this stack r²SCAN has rVV10 and HSE06 has D3(BJ), and the others have no dispersion. Against 10 measured activation energies of H₂'s reaction with dangling bonds and of the H's loss, with zero-point terms, HSE06 was 0.35 eV off on average (16% of their size). That missed our marks, but beat predicting no change between like cases. The others' mean misses were: HISS 0.36 eV (17%), r²SCAN 0.39 eV (18%). At the Si and Ge of a channel, its barriers counted from H₂ in the gas were on average 0.33 eV too low (21%), and its energies to free an H atom 0.48 eV too high (18%). Some of the measured barriers count from H₂ dissolved in the oxide, which could move that first error by 0.1 eV (6%) either way. Those are all in Si, SiGe, SiC or SiO₂, and no other material's, passivant's or step's energy was checked."}, {"for": ["H₂"], "about": "Plane-wave PAW DFT, with waves that fade out about a cutoff of 510 eV and end at 561, the one k-point (¼, ¼, ¼) and 0.01 eV of Gaussian smearing. A learned potential proposed each route, and r²SCAN and HSE06 each relaxed its ends and its elastic band, unless a member's note says otherwise. The other hybrids are single points on HSE06's path, and the other functionals on r²SCAN's. Each member has its own lowest route, so the partner atoms can differ, as well as what the series changes. A route has a start and an end. Each is this route's own local minimum, with the reactants or the products side by side, and their lowest form can lie well under it. A site alone was relaxed once from the clean stack's structure, with no search for lower forms. In this stack r²SCAN has rVV10 and HSE06 has D3(BJ), and the others have no dispersion. Against 10 measured activation energies of H₂'s reaction with dangling bonds and of the H's loss, with zero-point terms, HSE06 was 0.35 eV off on average (16% of their size). That missed our marks, but beat predicting no change between like cases. The others' mean misses were: HISS 0.36 eV (17%), r²SCAN 0.39 eV (18%). At the Si and Ge of a channel, its barriers counted from H₂ in the gas were on average 0.33 eV too low (21%), and its energies to free an H atom 0.48 eV too high (18%). Some of the measured barriers count from H₂ dissolved in the oxide, which could move that first error by 0.1 eV (6%) either way. Those are all in Si, SiGe, SiC or SiO₂, and no other material's, passivant's or step's energy was checked."}], "members": [{"member": "H that leaves", "note": "The step is H in the O vacancy → the vacancy + H on a nearby anion, in a cell of charge +1.", "HSE06": 2.51, "HISS": 2.67, "r²SCAN": 2.52}, {"member": "H₂", "note": "The step is the O vacancy + H₂ → 2 H on its cations. In HSE06 and r²SCAN the start's H₂ is stretched, so it is bound to the site and not free. The two paths differ in whether Hf53–O155 changes, so some of the functionals' spread may come from that.", "HSE06": -1.56, "HISS": -1.74, "r²SCAN": -1.49, "RPBE": -1.38}], "agreement": {"margin": 0.05, "all methods": {"on_each_member's_sign": {"agree": 2, "disagree": 0}, "on_each_pair's_order": {"agree": 1, "disagree": 0}}, "HISS against HSE06": {"on_each_member's_sign": {"agree": 2, "disagree": 0}, "on_each_pair's_order": {"agree": 1, "disagree": 0}, "mean_difference": -0.01, "mean_absolute_difference_as_percent_of_the_mean_size": 8.4, "mean_absolute_difference_in_changes_between_members_as_percent_of_their_mean_size": 8.4}, "r²SCAN against HSE06": {"on_each_member's_sign": {"agree": 2, "disagree": 0}, "on_each_pair's_order": {"agree": 1, "disagree": 0}, "mean_difference": 0.04, "mean_absolute_difference_as_percent_of_the_mean_size": 2.0, "mean_absolute_difference_in_changes_between_members_as_percent_of_their_mean_size": 1.5}}}]}